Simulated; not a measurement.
{"formula": "Li2In2SiSe6", "space_group": "Cc", "property": "relaxed structure and ground state", "method": {"name": "B3LYP", "program": "dft", "in_general": "The crystal is relaxed with density functional theory in a plane-wave PAW code, using B3LYP, a hybrid functional that was fitted to molecules, with a fifth of exact exchange, with spin. DFT starts from a learned potential's guess (PET-MAD or PET-OMat) where that lies near the starting structure, and from the starting structure too where the guess goes far. A few collinear magnetic orders are tried wherever a moment survives, and the relaxation keeps the starting symmetry unless such an order lowers it. All this is at 0 K, for perfectly ordered crystals, without zero-point energy, spin–orbit coupling, a Hubbard U or long-range dispersion forces. Here r²SCAN relaxes each crystal first and searches its magnetic orders. B3LYP then relaxes it again on a coarser k-mesh, and its energy is corrected to the usual mesh by the change that r²SCAN shows between the two. In HSE06, where we tested it, that leaves an error of about 2 meV per atom in an insulator, and up to 20 in a metal. Where both functionals give a crystal no moments and a gap of over 0.15 eV, and r²SCAN shows that the coarser mesh displaces its structure, that is corrected in the same way."}, "structure": {"cell": {"a": 13.018, "b": 7.629, "c": 12.974, "beta": 109.59}, "sites": [["Li", "4a", 0, 0.1041, 0], ["Li", "4a", 0.2054, 0.2909, 0.6602], ["In", "4a", 0.0153, 0.4081, 0.3068], ["In", "4a", 0.3427, 0.0651, 0.0034], ["Si", "4a", 0.27, 0.2285, 0.2478], ["Se", "4a", 0.0114, 0.2567, 0.4885], ["Se", "4a", 0.1999, 0.2492, 0.0621], ["Se", "4a", 0.2038, 0.0173, 0.8017], ["Se", "4a", 0.218, 0.4758, 0.3176], ["Se", "4a", 0.3924, 0.2274, 0.6185], ["Se", "4a", 0.4555, 0.2441, 0.3065]], "relaxed_in": "B3LYP", "starting_structure": "a measured one from the Crystallography Open Database", "before_relaxation": {"space_group": "Cc", "cell": {"a": 12.621, "b": 7.379, "c": 12.58, "beta": 109.7}, "sites": [["Li", "4a", 0, 0.099, 0], ["Li", "4a", 0.2094, 0.312, 0.6569], ["In", "4a", 0.0208, 0.4053, 0.3112], ["In", "4a", 0.3433, 0.0672, 0.0079], ["Si", "4a", 0.2745, 0.2318, 0.2524], ["Se", "4a", 0.0157, 0.2563, 0.4948], ["Se", "4a", 0.1995, 0.2632, 0.0634], ["Se", "4a", 0.2034, 0.0186, 0.8032], ["Se", "4a", 0.2287, 0.4793, 0.3331], ["Se", "4a", 0.3962, 0.2323, 0.6213], ["Se", "4a", 0.4631, 0.2473, 0.3029]]}}, "values": {"volume_Å3_per_atom": 27.59, "density_g_per_cm3": 4.08, "formation_energy_eV_per_atom": -0.908, "band_gap_eV": 2.74, "least_direct_gap_eV": 2.74, "magnetic_order": "none"}, "measured": ["Measured at an unlisted temperature: a = 12.621 Å, b = 7.379 Å, c = 12.580 Å and β = 109.70° (Yin et al., Inorganic Chemistry, 2012; COD 4329225). The relaxed volume is 10.1% larger. In the measured cell, the relaxed fractional coordinates put every atom within 0.18 Å of its measured place."], "notes_on_the_results": {"notes": ["Relaxed Li₂In₂SiSe₆: space group Cc, 22 atoms in the primitive cell, 27.59 Å³ per atom, 4.08 g/cm³", "Neighbours: Li1 has 4 Se at 2.65 to 2.76 Å [LiSe₄, with angles of 89 to 123°]. Li2 has 4 Se at 2.67 to 2.78 Å [LiSe₄, with angles of 90 to 119°]. In1 and In2 have 4 Se at 2.64 to 2.68 Å [InSe₄ tetrahedron, angles 93 to 118°]. Si has 4 Se (1 at 2.27, 2 at 2.28 and 1 at 2.29 Å) [SiSe₄ tetrahedron, angles 104 to 114°]. Se1 and Se5 have 2 In at 2.64 Å and 2 Li at 2.71 to 2.76 Å. Se2, Se3, Se4 and Se6 have 1 Si at 2.27 to 2.29 Å, 1 In at 2.64 to 2.68 Å and 1 Li at 2.65 to 2.78 Å. The shortest In–Si distance is 3.81 Å, Li–Si 3.84 Å and In–In 3.93 Å.", "DFT ends in this structure both from the starting structure and from a learned potential's guess.", "Formation energy: −0.908 eV per atom, from bcc Li (space group Im-3m), tetragonal In (space group I4/mmm), Si (space group Fd-3m) and trigonal Se (space group P3_121).", "Magnetism: no moments.", "r²SCAN had relaxed the crystal to 25.88 Å³ per atom.", "Band gap (B3LYP): 2.74 eV, direct, at Γ. On this structure r²SCAN's gap is 1.95 eV, and direct."]}, "run_times": {"this_calculation": ["The learned potential PET-MAD, first guess at the structure, which DFT may not use (22 atoms): 19 s on 4 vCPUs (AMD EPYC).", "r²SCAN single point, 2 runs (22 atoms): 16 s (15 k-points) and 38 s (18 k-points, spin-polarised) on 4 vCPUs (AMD EPYC).", "r²SCAN single point, 3 runs (22 atoms): from 20 s (64 k-points) to 36 s (24 k-points, spin-polarised) on 16 vCPUs (Intel Xeon), summing to 91 s.", "r²SCAN relaxation, 2 runs (22 atoms, 5 steps): 25 s (15 k-points) and 29 s (18 k-points) on 16 vCPUs (Intel Xeon).", "B3LYP relaxation (22 atoms, 15 k-points, 8 steps): 2.0 min on 16 vCPUs (AMD EPYC).", "r²SCAN single point with band energies (22 atoms, 18 k-points, bands at 50 k-points): 20 s on 16 vCPUs (AMD EPYC).", "r²SCAN single point with band energies (22 atoms, 18 k-points, bands at 5 k-points): 22 s on 4 vCPUs (AMD EPYC).", "B3LYP single point with band energies (22 atoms, 18 k-points, bands at 3 k-points): 55 s on 32 vCPUs (AMD EPYC).", "Together these used 1.9 vCPU-hours."]}}